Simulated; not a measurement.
{"material": "amorphous B₀.₈Y₀.₂O₁.₅ on GaN", "family": "amorphous insulators on GaN and silicon carbide", "design": {"channel": "GaN", "host": "B", "guest": "Y", "share": 0.2, "nitrogen": 0}, "what": "one periodic stack of amorphous B₀.₈Y₀.₂O₁.₅ and GaN(0001), with two interfaces", "formula": "Ga120Y10B40H18N120O84", "method": "Quenched from the melt with the learned potential PET-MAD, and partly relaxed in r²SCAN with the channel's inner planes held. The barriers use this stack's line-up, HSE06 edges for the channel, and dielectric-dependent PBE0 edges for the vibrating glass. The channel is two mirrored halves, whose backs are capped with hydrogen and face each other across a gap.", "check_against_measurements": {"summary": "Barriers for holes were compared with 18 photoemission values from three groups, mostly of simple oxides on GaN. A change of insulator within one group's values was 0.63 eV off, against 1.03 eV for predicting no change, but among the metal oxides alone it was hardly better than predicting no change. Barriers for electrons failed the same check (1.6 eV off, no better than no change), and oxynitrides, the interface's own dipole and the other properties are unchecked.", "properties": {"barrier for holes": {"bar": "missed, with an error in a change of 0.63 eV, where 0.5 was allowed and predicting no change gives 1.03", "least_change_taken_as_resolved": "0.65 eV"}}, "failed": {"barrier for electrons": "an error in a change of 1.63 eV, against a bar of 0.50 and 1.60 for predicting no change"}}, "known_limit": "Against 12 measured cases on GaN and SiC, ten of this method's conduction edges were within about 0.8 eV, as often high as low. MgO's was about 3 eV too low, and that of an oxide of Al and Ti 1.5 eV too high. So a change in the barrier for electrons between insulators was no better than predicting none.", "caveats": ["By our own rule, a cell is partly crystallised if its cations' strongest Bragg peak is over half a perfect crystal's. Glassy ones have 0.15 to 0.4 of it, and some lie between.", "The hybrid's gaps of these glasses can miss those of real films by about 2 eV either way. Silica's is 9.9 eV against a measured 8.9 (Afanas'ev and Stesmans, 2000), and MgO's barriers on GaN are 2.3 eV for holes and 0.1 for electrons, against a measured 1.2 and 2.8 (Supardan and colleagues, 2019)."], "quench_ps": 14.1, "partly_crystallised": false, "strongest_bragg_peak_of_the_cations": 0.173, "barriers_ev": {"electrons": 3.267, "holes": 2.015}, "r2scan_gap_at_one_k_point_ev": 2.135, "largest_force_left_ev_angstrom": 0.123, "structure_from_learned_potential": {"lattice_angstrom": [[9.567, 5.524, 0.0], [-9.567, 5.524, 0.0], [0.0, 0.0, 47.148]], "sites_fractional": [["Ga", 0.9901, 0.49, 0.593], ["Ga", 0.1741, 0.8386, 0.5935], ["Ga", 0.9973, 0.9994, 0.5962], ["Ga", 0.1666, 0.3325, 0.5948], ["Ga", 0.3298, 0.6626, 0.5949], ["Ga", 0.3377, 0.1695, 0.5978], ["Ga", 0.4945, 0.5007, 0.5961], ["Ga", 0.6702, 0.8338, 0.5951], ["Ga", 0.5021, 0.9963, 0.5931], ["Ga", 0.6664, 0.3322, 0.5938], ["Ga", 0.8389, 0.6677, 0.5965], ["Ga", 0.8337, 0.1608, 0.5914], ["N", 0.161, 0.6635, 0.5823], ["N", 0.338, 0.0048, 0.5811], ["N", 0.1682, 0.165, 0.5834], ["N", 0.3297, 0.4978, 0.5797], ["N", 0.499, 0.8272, 0.5816], ["N", 0.4999, 0.3355, 0.5826], ["N", 0.6684, 0.6641, 0.5832], ["N", 0.8342, 0.9953, 0.579], ["N", 0.6664, 0.1637, 0.5805], ["N", 0.8305, 0.5005, 0.5804], ["N", 0.005, 0.8364, 0.5822], ["N", 0.0007, 0.3309, 0.5805], ["Ga", 0.1662, 0.6662, 0.5401], ["Ga", 0.334, 0.0016, 0.5399], ["Ga", 0.167, 0.1661, 0.541], ["Ga", 0.333, 0.4996, 0.5395], ["Ga", 0.5002, 0.8319, 0.54], ["Ga", 0.4993, 0.3337, 0.5407], ["Ga", 0.6668, 0.666, 0.541], ["Ga", 0.8336, 0.9987, 0.539], ["Ga", 0.6665, 0.1663, 0.5394], ["Ga", 0.8327, 0.5007, 0.5395], ["Ga", 0.0002, 0.834, 0.5405], ["Ga", 0.001, 0.3332, 0.5393], ["N", 0.0, 0.5, 0.5264], ["N", 0.1667, 0.8333, 0.5264], ["N", 0.0, 0.0, 0.5264], ["N", 0.1667, 0.3333, 0.5264], ["N", 0.3333, 0.6667, 0.5264], ["N", 0.3333, 0.1667, 0.5264], ["N", 0.5, 0.5, 0.5264], ["N", 0.6667, 0.8333, 0.5264], ["N", 0.5, 0.0, 0.5264], ["N", 0.6667, 0.3333, 0.5264], ["N", 0.8333, 0.6667, 0.5264], ["N", 0.8333, 0.1667, 0.5264], ["Ga", 0.0, 0.5, 0.4849], ["Ga", 0.1667, 0.8333, 0.4849], ["Ga", 0.0, 0.0, 0.4849], ["Ga", 0.1667, 0.3333, 0.4849], ["Ga", 0.3333, 0.6667, 0.4849], ["Ga", 0.3333, 0.1667, 0.4849], ["Ga", 0.5, 0.5, 0.4849], ["Ga", 0.6667, 0.8333, 0.4849], ["Ga", 0.5, 0.0, 0.4849], ["Ga", 0.6667, 0.3333, 0.4849], ["Ga", 0.8333, 0.6667, 0.4849], ["Ga", 0.8333, 0.1667, 0.4849], ["N", 0.1667, 0.6667, 0.4713], ["N", 0.3333, 1.0, 0.4713], ["N", 0.1667, 0.1667, 0.4713], ["N", 0.3333, 0.5, 0.4713], ["N", 0.5, 0.8333, 0.4713], ["N", 0.5, 0.3333, 0.4713], ["N", 0.6667, 0.6667, 0.4713], ["N", 0.8333, 1.0, 0.4713], ["N", 0.6667, 0.1667, 0.4713], ["N", 0.8333, 0.5, 0.4713], ["N", 0.0, 0.8333, 0.4713], ["N", 1.0, 0.3333, 0.4713], ["Ga", 0.1667, 0.6667, 0.4298], ["Ga", 0.3333, 1.0, 0.4298], ["Ga", 0.1667, 0.1667, 0.4298], ["Ga", 0.3333, 0.5, 0.4298], ["Ga", 0.5, 0.8333, 0.4298], ["Ga", 0.5, 0.3333, 0.4298], ["Ga", 0.6667, 0.6667, 0.4298], ["Ga", 0.8333, 1.0, 0.4298], ["Ga", 0.6667, 0.1667, 0.4298], ["Ga", 0.8333, 0.5, 0.4298], ["Ga", 0.0, 0.8333, 0.4298], ["Ga", 1.0, 0.3333, 0.4298], ["N", 0.0, 0.5, 0.4163], ["N", 0.1667, 0.8333, 0.4163], ["N", 0.0, 0.0, 0.4163], ["N", 0.1667, 0.3333, 0.4163], ["N", 0.3333, 0.6667, 0.4163], ["N", 0.3333, 0.1667, 0.4163], ["N", 0.5, 0.5, 0.4163], ["N", 0.6667, 0.8333, 0.4163], ["N", 0.5, 0.0, 0.4163], ["N", 0.6667, 0.3333, 0.4163], ["N", 0.8333, 0.6667, 0.4163], ["N", 0.8333, 0.1667, 0.4163], ["Ga", 0.0, 0.5, 0.3748], ["Ga", 0.1667, 0.8333, 0.3748], ["Ga", 0.0, 0.0, 0.3748], ["Ga", 0.1667, 0.3333, 0.3748], ["Ga", 0.3333, 0.6667, 0.3748], ["Ga", 0.3333, 0.1667, 0.3748], ["Ga", 0.5, 0.5, 0.3748], ["Ga", 0.6667, 0.8333, 0.3748], ["Ga", 0.5, 0.0, 0.3748], ["Ga", 0.6667, 0.3333, 0.3748], ["Ga", 0.8333, 0.6667, 0.3748], ["Ga", 0.8333, 0.1667, 0.3748], ["N", 0.1667, 0.6667, 0.3612], ["N", 0.3333, 1.0, 0.3612], ["N", 0.1667, 0.1667, 0.3612], ["N", 0.3333, 0.5, 0.3612], ["N", 0.5, 0.8333, 0.3612], ["N", 0.5, 0.3333, 0.3612], ["N", 0.6667, 0.6667, 0.3612], ["N", 0.8333, 1.0, 0.3612], ["N", 0.6667, 0.1667, 0.3612], ["N", 0.8333, 0.5, 0.3612], ["N", 0.0, 0.8333, 0.3612], ["N", 1.0, 0.3333, 0.3612], ["H", 0.3333, 1.0, 0.3395], ["H", 0.1667, 0.1667, 0.3395], ["H", 0.3333, 0.5, 0.3395], ["H", 0.5, 0.8333, 0.3395], ["H", 0.6667, 0.6667, 0.3395], ["H", 0.6667, 0.1667, 0.3395], ["H", 0.8333, 0.5, 0.3395], ["H", 0.0, 0.8333, 0.3395], ["H", 1.0, 0.3333, 0.3395], ["Ga", 0.9998, 0.4989, 0.0009], ["Ga", 0.1635, 0.833, 0.0015], ["Ga", 0.9966, 0.0146, 0.0009], ["Ga", 0.1505, 0.3136, 0.999], ["Ga", 0.317, 0.6526, 0.9975], ["Ga", 0.336, 0.1639, 0.0008], ["Ga", 0.4958, 0.5002, 0.9989], ["Ga", 0.6575, 0.8282, 0.9998], ["Ga", 0.5015, 0.994, 0.0006], ["Ga", 0.6659, 0.332, 0.9995], ["Ga", 0.8299, 0.6664, 0.0005], ["Ga", 0.8508, 0.164, 0.0005], ["N", 0.1622, 0.6674, 0.0143], ["N", 0.336, 0.9972, 0.0134], ["N", 0.1734, 0.1635, 0.0149], ["N", 0.3217, 0.4886, 0.012], ["N", 0.4865, 0.8199, 0.0129], ["N", 0.5006, 0.3342, 0.0128], ["N", 0.6624, 0.6651, 0.0134], ["N", 0.8216, 0.9886, 0.0154], ["N", 0.6731, 0.1647, 0.0114], ["N", 0.8314, 0.4987, 0.0132], ["N", 0.9976, 0.84, 0.0121], ["N", 0.9998, 0.3361, 0.0156], ["Ga", 0.1669, 0.6664, 0.0551], ["Ga", 0.3338, 0.9997, 0.0551], ["Ga", 0.1678, 0.167, 0.0555], ["Ga", 0.3312, 0.4983, 0.0538], ["Ga", 0.4977, 0.8305, 0.0545], ["Ga", 0.5002, 0.3342, 0.0546], ["Ga", 0.6659, 0.6668, 0.0547], ["Ga", 0.8316, 0.9983, 0.0558], ["Ga", 0.6685, 0.1668, 0.0542], ["Ga", 0.8334, 0.4996, 0.0548], ["Ga", 0.9995, 0.8347, 0.0545], ["Ga", 0.0004, 0.3338, 0.0558], ["N", 0.0, 0.5, 0.0687], ["N", 0.1667, 0.8333, 0.0687], ["N", 0.0, 0.0, 0.0687], ["N", 0.1667, 0.3333, 0.0687], ["N", 0.3333, 0.6667, 0.0687], ["N", 0.3333, 0.1667, 0.0687], ["N", 0.5, 0.5, 0.0687], ["N", 0.6667, 0.8333, 0.0687], ["N", 0.5, 0.0, 0.0687], ["N", 0.6667, 0.3333, 0.0687], ["N", 0.8333, 0.6667, 0.0687], ["N", 0.8333, 0.1667, 0.0687], ["Ga", 0.0, 0.5, 0.1102], ["Ga", 0.1667, 0.8333, 0.1102], ["Ga", 0.0, 0.0, 0.1102], ["Ga", 0.1667, 0.3333, 0.1102], ["Ga", 0.3333, 0.6667, 0.1102], ["Ga", 0.3333, 0.1667, 0.1102], ["Ga", 0.5, 0.5, 0.1102], ["Ga", 0.6667, 0.8333, 0.1102], ["Ga", 0.5, 0.0, 0.1102], ["Ga", 0.6667, 0.3333, 0.1102], ["Ga", 0.8333, 0.6667, 0.1102], ["Ga", 0.8333, 0.1667, 0.1102], ["N", 0.1667, 0.6667, 0.1237], ["N", 0.3333, 1.0, 0.1237], ["N", 0.1667, 0.1667, 0.1237], ["N", 0.3333, 0.5, 0.1237], ["N", 0.5, 0.8333, 0.1237], ["N", 0.5, 0.3333, 0.1237], ["N", 0.6667, 0.6667, 0.1237], ["N", 0.8333, 1.0, 0.1237], ["N", 0.6667, 0.1667, 0.1237], ["N", 0.8333, 0.5, 0.1237], ["N", 0.0, 0.8333, 0.1237], ["N", 1.0, 0.3333, 0.1237], ["Ga", 0.1667, 0.6667, 0.1653], ["Ga", 0.3333, 1.0, 0.1653], ["Ga", 0.1667, 0.1667, 0.1653], ["Ga", 0.3333, 0.5, 0.1653], ["Ga", 0.5, 0.8333, 0.1653], ["Ga", 0.5, 0.3333, 0.1653], ["Ga", 0.6667, 0.6667, 0.1653], ["Ga", 0.8333, 1.0, 0.1653], ["Ga", 0.6667, 0.1667, 0.1653], ["Ga", 0.8333, 0.5, 0.1653], ["Ga", 0.0, 0.8333, 0.1653], ["Ga", 1.0, 0.3333, 0.1653], ["N", 0.0, 0.5, 0.1788], ["N", 0.1667, 0.8333, 0.1788], ["N", 0.0, 0.0, 0.1788], ["N", 0.1667, 0.3333, 0.1788], ["N", 0.3333, 0.6667, 0.1788], ["N", 0.3333, 0.1667, 0.1788], ["N", 0.5, 0.5, 0.1788], ["N", 0.6667, 0.8333, 0.1788], ["N", 0.5, 0.0, 0.1788], ["N", 0.6667, 0.3333, 0.1788], ["N", 0.8333, 0.6667, 0.1788], ["N", 0.8333, 0.1667, 0.1788], ["Ga", 0.0, 0.5, 0.2203], ["Ga", 0.1667, 0.8333, 0.2203], ["Ga", 0.0, 0.0, 0.2203], ["Ga", 0.1667, 0.3333, 0.2203], ["Ga", 0.3333, 0.6667, 0.2203], ["Ga", 0.3333, 0.1667, 0.2203], ["Ga", 0.5, 0.5, 0.2203], ["Ga", 0.6667, 0.8333, 0.2203], ["Ga", 0.5, 0.0, 0.2203], ["Ga", 0.6667, 0.3333, 0.2203], ["Ga", 0.8333, 0.6667, 0.2203], ["Ga", 0.8333, 0.1667, 0.2203], ["N", 0.1667, 0.6667, 0.2339], ["N", 0.3333, 1.0, 0.2339], ["N", 0.1667, 0.1667, 0.2339], ["N", 0.3333, 0.5, 0.2339], ["N", 0.5, 0.8333, 0.2339], ["N", 0.5, 0.3333, 0.2339], ["N", 0.6667, 0.6667, 0.2339], ["N", 0.8333, 1.0, 0.2339], ["N", 0.6667, 0.1667, 0.2339], ["N", 0.8333, 0.5, 0.2339], ["N", 0.0, 0.8333, 0.2339], ["N", 1.0, 0.3333, 0.2339], ["H", 0.3333, 1.0, 0.2556], ["H", 0.1667, 0.1667, 0.2556], ["H", 0.3333, 0.5, 0.2556], ["H", 0.5, 0.8333, 0.2556], ["H", 0.6667, 0.6667, 0.2556], ["H", 0.6667, 0.1667, 0.2556], ["H", 0.8333, 0.5, 0.2556], ["H", 0.0, 0.8333, 0.2556], ["H", 1.0, 0.3333, 0.2556], ["O", 0.8181, 0.4941, 0.9287], ["O", 0.1653, 0.9625, 0.7474], ["O", 0.2024, 0.661, 0.7788], ["O", 0.9706, 0.7364, 0.6901], ["O", 0.401, 0.4965, 0.9148], ["O", 0.0014, 0.2126, 0.7125], ["B", 0.2267, 0.7794, 0.7146], ["O", 0.1217, 0.5068, 0.9189], ["O", 0.202, 0.344, 0.8593], ["O", 0.4433, 0.5163, 0.6326], ["B", 0.7315, 0.3598, 0.939], ["O", 0.7253, 0.5211, 0.7745], ["O", 0.3613, 0.14, 0.7255], ["O", 0.1905, 0.3652, 0.6348], ["B", 0.1793, 0.5266, 0.7672], ["B", 0.195, 0.5705, 0.6905], ["B", 0.9477, 0.8612, 0.8454], ["O", 0.9492, 0.6114, 0.8795], ["B", 0.8503, 0.6285, 0.9375], ["O", 0.826, 0.0229, 0.6714], ["O", 0.9833, 0.4623, 0.8526], ["O", 1.0, 0.14, 0.8091], ["B", 0.8523, 0.0833, 0.8813], ["O", 0.3767, 0.0217, 0.6684], ["O", 0.3304, 0.1343, 0.9616], ["B", 0.2796, 0.4833, 0.8539], ["O", 0.25, 0.5329, 0.8299], ["B", 0.138, 0.5351, 0.9473], ["O", 0.6577, 0.8767, 0.9622], ["O", 0.7863, 0.2381, 0.8091], ["O", 0.3462, 0.3948, 0.726], ["O", 0.288, 0.9037, 0.9175], ["B", 0.1399, 0.9426, 0.7757], ["O", 0.5467, 0.3672, 0.728], ["O", 0.3558, 0.1764, 0.6363], ["O", 0.1165, 0.7072, 0.8409], ["O", 0.3046, 0.0874, 0.8607], ["Y", 0.3114, 0.7519, 0.8227], ["O", 0.2606, 0.5491, 0.7434], ["O", 0.1255, 0.8212, 0.7877], ["O", 0.9965, 0.1606, 0.9764], ["B", 0.5866, 0.9277, 0.949], ["B", 0.7766, 0.7665, 0.8033], ["O", 0.0892, 0.4091, 0.7786], ["O", 0.845, 0.867, 0.7826], ["B", 0.6258, 0.872, 0.8997], ["O", 0.387, 0.587, 0.8702], ["O", 0.2726, 0.5075, 0.6954], ["B", 0.3131, 0.4997, 0.6356], ["Y", 0.9287, 0.3971, 0.8976], ["B", 0.0932, 0.6905, 0.7783], ["O", 0.3321, 0.2012, 0.9152], ["O", 0.2236, 0.8516, 0.6336], ["O", 0.5907, 0.9425, 0.9193], ["O", 0.8396, 0.7693, 0.8284], ["B", 0.8483, 0.5799, 0.7609], ["B", 0.407, 0.4699, 0.9431], ["O", 0.0421, 0.9945, 0.8381], ["O", 0.8103, 0.2867, 0.6688], ["O", 0.7285, 0.2585, 0.922], ["O", 0.2895, 0.6122, 0.6331], ["Y", 0.1751, 0.1533, 0.8795], ["B", 0.9398, 0.723, 0.8896], ["B", 0.8072, 0.3488, 0.6442], ["B", 0.9753, 0.6944, 0.7172], ["B", 0.2183, 0.8562, 0.9398], ["B", 0.2916, 0.4786, 0.7234], ["O", 0.1441, 0.81, 0.9618], ["O", 0.5962, 0.1853, 0.7143], ["B", 0.8892, 0.1218, 0.7265], ["O", 0.7123, 0.8747, 0.6328], ["O", 0.9386, 0.45, 0.632], ["O", 0.8848, 0.016, 0.7434], ["O", 0.5673, 0.7321, 0.9006], ["O", 0.5361, 0.8574, 0.6952], ["B", 0.4681, 0.4173, 0.7386], ["O", 0.4708, 0.2571, 0.682], ["O", 0.2695, 0.6161, 0.9594], ["O", 0.0153, 0.4768, 0.9631], ["O", 0.0644, 0.4947, 0.6812], ["O", 0.684, 0.3131, 0.6318], ["B", 0.7987, 0.9342, 0.7644], ["B", 0.7074, 0.1886, 0.7857], ["B", 0.286, 0.0073, 0.7321], ["O", 0.9612, 0.0881, 0.8935], ["O", 0.7601, 0.1223, 0.7218], ["O", 0.5861, 0.0554, 0.7897], ["B", 0.6921, 0.1881, 0.7332], ["O", 0.1342, 0.0422, 0.791], ["B", 0.4907, 0.2394, 0.7123], ["O", 0.5062, 0.5028, 0.7622], ["O", 0.8592, 0.6346, 0.734], ["O", 0.7271, 0.2489, 0.7595], ["O", 0.9635, 0.9993, 0.6349], ["B", 0.4007, 0.1604, 0.6621], ["O", 0.5543, 0.8587, 0.8139], ["O", 0.4097, 0.9612, 0.8409], ["O", 0.7164, 0.9529, 0.878], ["O", 0.2505, 0.7165, 0.6915], ["O", 0.5071, 0.5517, 0.9612], ["O", 0.6562, 0.7153, 0.6944], ["Y", 0.6294, 0.0701, 0.6767], ["Y", 0.6433, 0.0673, 0.8429], ["B", 0.3563, 0.9439, 0.6441], ["O", 0.8846, 0.6868, 0.6347], ["B", 0.6244, 0.558, 0.7776], ["O", 0.6371, 0.322, 0.9602], ["B", 0.4039, 0.0546, 0.8598], ["O", 0.6468, 0.6566, 0.7976], ["O", 0.0974, 0.706, 0.7275], ["B", 0.6007, 0.9358, 0.7903], ["Y", 0.0267, 0.3368, 0.8212], ["O", 0.9603, 0.8307, 0.8727], ["O", 0.4801, 0.9694, 0.6323], ["Y", 0.4884, 0.112, 0.9231], ["O", 0.82, 0.6588, 0.9625], ["B", 0.4491, 0.6042, 0.8961], ["B", 0.0221, 0.5996, 0.8554], ["Y", 0.0521, 0.6565, 0.6556], ["B", 0.5934, 0.7842, 0.6953], ["O", 0.9605, 0.5849, 0.7742], ["B", 0.8335, 0.0125, 0.641], ["O", 0.8495, 0.1404, 0.6294], ["O", 0.3218, 0.9095, 0.7222], ["Y", 0.8402, 0.8114, 0.6657], ["O", 0.8503, 0.1928, 0.8678], ["O", 0.5278, 0.1202, 0.8764], ["O", 0.5118, 0.9859, 0.9608], ["O", 0.3042, 0.3341, 0.9528], ["B", 0.0554, 0.0596, 0.8114], ["O", 0.9122, 0.7311, 0.9172], ["B", 0.3173, 0.2223, 0.9429], ["Y", 0.0049, 0.2694, 0.6691], ["O", 0.6684, 0.919, 0.7676]]}, "structure_after_r2scan": {"lattice_angstrom": [[9.567, 5.524, 0.0], [-9.567, 5.524, 0.0], [0.0, 0.0, 47.148]], "sites_fractional": [["Ga", 0.9926, 0.4928, 0.5933], ["Ga", 0.175, 0.8407, 0.594], ["Ga", 0.9987, 0.0018, 0.5962], ["Ga", 0.1682, 0.3342, 0.5951], ["Ga", 0.3314, 0.6646, 0.5951], ["Ga", 0.3389, 0.172, 0.5977], ["Ga", 0.4963, 0.5022, 0.5963], ["Ga", 0.6715, 0.8347, 0.5957], ["Ga", 0.5028, 0.9978, 0.5931], ["Ga", 0.668, 0.333, 0.5946], ["Ga", 0.8409, 0.6693, 0.5973], ["Ga", 0.8326, 0.1615, 0.5922], ["N", 0.1628, 0.6658, 0.5825], ["N", 0.3387, 0.0063, 0.5813], ["N", 0.1696, 0.1671, 0.5833], ["N", 0.331, 0.4994, 0.5799], ["N", 0.5007, 0.8289, 0.5817], ["N", 0.5023, 0.3373, 0.5827], ["N", 0.6704, 0.6658, 0.5835], ["N", 0.8349, 0.9973, 0.5794], ["N", 0.6668, 0.1652, 0.5805], ["N", 0.8319, 0.5018, 0.5808], ["N", 0.0059, 0.8382, 0.5825], ["N", 0.0009, 0.3315, 0.5811], ["Ga", 0.1664, 0.6665, 0.5402], ["Ga", 0.3341, 0.0018, 0.5399], ["Ga", 0.1671, 0.1665, 0.541], ["Ga", 0.3331, 0.4998, 0.5396], ["Ga", 0.5005, 0.8322, 0.5401], ["Ga", 0.4999, 0.3341, 0.5408], ["Ga", 0.6672, 0.6663, 0.5412], ["Ga", 0.8336, 0.999, 0.5392], ["Ga", 0.6666, 0.1667, 0.5395], ["Ga", 0.8326, 0.5008, 0.5398], ["Ga", 0.0002, 0.8341, 0.5406], ["Ga", 0.0009, 0.3331, 0.5396], ["N", 0.0, 0.5, 0.5264], ["N", 0.1667, 0.8333, 0.5264], ["N", 0.0, 0.0, 0.5264], ["N", 0.1667, 0.3333, 0.5264], ["N", 0.3333, 0.6667, 0.5264], ["N", 0.3333, 0.1667, 0.5264], ["N", 0.5, 0.5, 0.5264], ["N", 0.6667, 0.8333, 0.5264], ["N", 0.5, 0.0, 0.5264], ["N", 0.6667, 0.3333, 0.5264], ["N", 0.8333, 0.6667, 0.5264], ["N", 0.8333, 0.1667, 0.5264], ["Ga", 0.0, 0.5, 0.4849], ["Ga", 0.1667, 0.8333, 0.4849], ["Ga", 0.0, 0.0, 0.4849], ["Ga", 0.1667, 0.3333, 0.4849], ["Ga", 0.3333, 0.6667, 0.4849], ["Ga", 0.3333, 0.1667, 0.4849], ["Ga", 0.5, 0.5, 0.4849], ["Ga", 0.6667, 0.8333, 0.4849], ["Ga", 0.5, 0.0, 0.4849], ["Ga", 0.6667, 0.3333, 0.4849], ["Ga", 0.8333, 0.6667, 0.4849], ["Ga", 0.8333, 0.1667, 0.4849], ["N", 0.1667, 0.6667, 0.4713], ["N", 0.3333, 1.0, 0.4713], ["N", 0.1667, 0.1667, 0.4713], ["N", 0.3333, 0.5, 0.4713], ["N", 0.5, 0.8333, 0.4713], ["N", 0.5, 0.3333, 0.4713], ["N", 0.6667, 0.6667, 0.4713], ["N", 0.8333, 1.0, 0.4713], ["N", 0.6667, 0.1667, 0.4713], ["N", 0.8333, 0.5, 0.4713], ["N", 0.0, 0.8333, 0.4713], ["N", 1.0, 0.3333, 0.4713], ["Ga", 0.1667, 0.6667, 0.4298], ["Ga", 0.3333, 1.0, 0.4298], ["Ga", 0.1667, 0.1667, 0.4298], ["Ga", 0.3333, 0.5, 0.4298], ["Ga", 0.5, 0.8333, 0.4298], ["Ga", 0.5, 0.3333, 0.4298], ["Ga", 0.6667, 0.6667, 0.4298], ["Ga", 0.8333, 1.0, 0.4298], ["Ga", 0.6667, 0.1667, 0.4298], ["Ga", 0.8333, 0.5, 0.4298], ["Ga", 0.0, 0.8333, 0.4298], ["Ga", 1.0, 0.3333, 0.4298], ["N", 0.0, 0.5, 0.4163], ["N", 0.1667, 0.8333, 0.4163], ["N", 0.0, 0.0, 0.4163], ["N", 0.1667, 0.3333, 0.4163], ["N", 0.3333, 0.6667, 0.4163], ["N", 0.3333, 0.1667, 0.4163], ["N", 0.5, 0.5, 0.4163], ["N", 0.6667, 0.8333, 0.4163], ["N", 0.5, 0.0, 0.4163], ["N", 0.6667, 0.3333, 0.4163], ["N", 0.8333, 0.6667, 0.4163], ["N", 0.8333, 0.1667, 0.4163], ["Ga", 0.0, 0.5, 0.3748], ["Ga", 0.1667, 0.8333, 0.3748], ["Ga", 0.0, 0.0, 0.3748], ["Ga", 0.1667, 0.3333, 0.3748], ["Ga", 0.3333, 0.6667, 0.3748], ["Ga", 0.3333, 0.1667, 0.3748], ["Ga", 0.5, 0.5, 0.3748], ["Ga", 0.6667, 0.8333, 0.3748], ["Ga", 0.5, 0.0, 0.3748], ["Ga", 0.6667, 0.3333, 0.3748], ["Ga", 0.8333, 0.6667, 0.3748], ["Ga", 0.8333, 0.1667, 0.3748], ["N", 0.1667, 0.6667, 0.3612], ["N", 0.3333, 1.0, 0.3612], ["N", 0.1667, 0.1667, 0.3612], ["N", 0.3333, 0.5, 0.3612], ["N", 0.5, 0.8333, 0.3612], ["N", 0.5, 0.3333, 0.3612], ["N", 0.6667, 0.6667, 0.3612], ["N", 0.8333, 1.0, 0.3612], ["N", 0.6667, 0.1667, 0.3612], ["N", 0.8333, 0.5, 0.3612], ["N", 0.0, 0.8333, 0.3612], ["N", 1.0, 0.3333, 0.3612], ["H", 0.3333, 1.0, 0.3395], ["H", 0.1667, 0.1667, 0.3395], ["H", 0.3333, 0.5, 0.3395], ["H", 0.5, 0.8333, 0.3395], ["H", 0.6667, 0.6667, 0.3395], ["H", 0.6667, 0.1667, 0.3395], ["H", 0.8333, 0.5, 0.3395], ["H", 0.0, 0.8333, 0.3395], ["H", 1.0, 0.3333, 0.3395], ["Ga", 0.0009, 0.5011, 0.0009], ["Ga", 0.1657, 0.8355, 0.0018], ["Ga", 0.9978, 0.0165, 0.0006], ["Ga", 0.1519, 0.3161, 0.999], ["Ga", 0.3181, 0.6543, 0.998], ["Ga", 0.3374, 0.1671, 0.0011], ["Ga", 0.497, 0.5031, 0.9986], ["Ga", 0.6596, 0.832, 0.9997], ["Ga", 0.5035, 0.9978, 0.0008], ["Ga", 0.6682, 0.3365, 0.9997], ["Ga", 0.8328, 0.6708, 0.9995], ["Ga", 0.8523, 0.1666, 0.0005], ["N", 0.1635, 0.6693, 0.0144], ["N", 0.3378, 0.0002, 0.0135], ["N", 0.1742, 0.1657, 0.015], ["N", 0.3237, 0.4907, 0.0122], ["N", 0.4883, 0.823, 0.0129], ["N", 0.5024, 0.3374, 0.0129], ["N", 0.6648, 0.6681, 0.0129], ["N", 0.8235, 0.9913, 0.0156], ["N", 0.6752, 0.1689, 0.0115], ["N", 0.8336, 0.5035, 0.0129], ["N", 0.0001, 0.8427, 0.0122], ["N", 0.0015, 0.3387, 0.0157], ["Ga", 0.1669, 0.6666, 0.0552], ["Ga", 0.334, 0.0001, 0.0551], ["Ga", 0.1677, 0.1672, 0.0556], ["Ga", 0.3314, 0.4983, 0.0539], ["Ga", 0.4979, 0.8309, 0.0545], ["Ga", 0.5004, 0.3348, 0.0546], ["Ga", 0.6663, 0.6671, 0.0544], ["Ga", 0.8318, 0.9986, 0.0559], ["Ga", 0.669, 0.1676, 0.0542], ["Ga", 0.8338, 0.5006, 0.0546], ["Ga", 0.9996, 0.8351, 0.0544], ["Ga", 0.0007, 0.3342, 0.0558], ["N", 0.0, 0.5, 0.0687], ["N", 0.1667, 0.8333, 0.0687], ["N", 0.0, 0.0, 0.0687], ["N", 0.1667, 0.3333, 0.0687], ["N", 0.3333, 0.6667, 0.0687], ["N", 0.3333, 0.1667, 0.0687], ["N", 0.5, 0.5, 0.0687], ["N", 0.6667, 0.8333, 0.0687], ["N", 0.5, 0.0, 0.0687], ["N", 0.6667, 0.3333, 0.0687], ["N", 0.8333, 0.6667, 0.0687], ["N", 0.8333, 0.1667, 0.0687], ["Ga", 0.0, 0.5, 0.1102], ["Ga", 0.1667, 0.8333, 0.1102], ["Ga", 0.0, 0.0, 0.1102], ["Ga", 0.1667, 0.3333, 0.1102], ["Ga", 0.3333, 0.6667, 0.1102], ["Ga", 0.3333, 0.1667, 0.1102], ["Ga", 0.5, 0.5, 0.1102], ["Ga", 0.6667, 0.8333, 0.1102], ["Ga", 0.5, 0.0, 0.1102], ["Ga", 0.6667, 0.3333, 0.1102], ["Ga", 0.8333, 0.6667, 0.1102], ["Ga", 0.8333, 0.1667, 0.1102], ["N", 0.1667, 0.6667, 0.1237], ["N", 0.3333, 1.0, 0.1237], ["N", 0.1667, 0.1667, 0.1237], ["N", 0.3333, 0.5, 0.1237], ["N", 0.5, 0.8333, 0.1237], ["N", 0.5, 0.3333, 0.1237], ["N", 0.6667, 0.6667, 0.1237], ["N", 0.8333, 1.0, 0.1237], ["N", 0.6667, 0.1667, 0.1237], ["N", 0.8333, 0.5, 0.1237], ["N", 0.0, 0.8333, 0.1237], ["N", 1.0, 0.3333, 0.1237], ["Ga", 0.1667, 0.6667, 0.1653], ["Ga", 0.3333, 1.0, 0.1653], ["Ga", 0.1667, 0.1667, 0.1653], ["Ga", 0.3333, 0.5, 0.1653], ["Ga", 0.5, 0.8333, 0.1653], ["Ga", 0.5, 0.3333, 0.1653], ["Ga", 0.6667, 0.6667, 0.1653], ["Ga", 0.8333, 1.0, 0.1653], ["Ga", 0.6667, 0.1667, 0.1653], ["Ga", 0.8333, 0.5, 0.1653], ["Ga", 0.0, 0.8333, 0.1653], ["Ga", 1.0, 0.3333, 0.1653], ["N", 0.0, 0.5, 0.1788], ["N", 0.1667, 0.8333, 0.1788], ["N", 0.0, 0.0, 0.1788], ["N", 0.1667, 0.3333, 0.1788], ["N", 0.3333, 0.6667, 0.1788], ["N", 0.3333, 0.1667, 0.1788], ["N", 0.5, 0.5, 0.1788], ["N", 0.6667, 0.8333, 0.1788], ["N", 0.5, 0.0, 0.1788], ["N", 0.6667, 0.3333, 0.1788], ["N", 0.8333, 0.6667, 0.1788], ["N", 0.8333, 0.1667, 0.1788], ["Ga", 0.0, 0.5, 0.2203], ["Ga", 0.1667, 0.8333, 0.2203], ["Ga", 0.0, 0.0, 0.2203], ["Ga", 0.1667, 0.3333, 0.2203], ["Ga", 0.3333, 0.6667, 0.2203], ["Ga", 0.3333, 0.1667, 0.2203], ["Ga", 0.5, 0.5, 0.2203], ["Ga", 0.6667, 0.8333, 0.2203], ["Ga", 0.5, 0.0, 0.2203], ["Ga", 0.6667, 0.3333, 0.2203], ["Ga", 0.8333, 0.6667, 0.2203], ["Ga", 0.8333, 0.1667, 0.2203], ["N", 0.1667, 0.6667, 0.2339], ["N", 0.3333, 1.0, 0.2339], ["N", 0.1667, 0.1667, 0.2339], ["N", 0.3333, 0.5, 0.2339], ["N", 0.5, 0.8333, 0.2339], ["N", 0.5, 0.3333, 0.2339], ["N", 0.6667, 0.6667, 0.2339], ["N", 0.8333, 1.0, 0.2339], ["N", 0.6667, 0.1667, 0.2339], ["N", 0.8333, 0.5, 0.2339], ["N", 0.0, 0.8333, 0.2339], ["N", 1.0, 0.3333, 0.2339], ["H", 0.3333, 1.0, 0.2556], ["H", 0.1667, 0.1667, 0.2556], ["H", 0.3333, 0.5, 0.2556], ["H", 0.5, 0.8333, 0.2556], ["H", 0.6667, 0.6667, 0.2556], ["H", 0.6667, 0.1667, 0.2556], ["H", 0.8333, 0.5, 0.2556], ["H", 0.0, 0.8333, 0.2556], ["H", 1.0, 0.3333, 0.2556], ["O", 0.8263, 0.5174, 0.9275], ["O", 0.178, 0.9818, 0.7473], ["O", 0.2475, 0.7078, 0.7829], ["O", 0.9795, 0.7444, 0.6924], ["O", 0.399, 0.5119, 0.9147], ["O", 0.0084, 0.2157, 0.7123], ["B", 0.241, 0.7993, 0.714], ["O", 0.1234, 0.5171, 0.9188], ["O", 0.24, 0.3461, 0.8642], ["O", 0.4454, 0.517, 0.6328], ["B", 0.74, 0.3839, 0.9385], ["O", 0.7651, 0.549, 0.7802], ["O", 0.3765, 0.1624, 0.7263], ["O", 0.1924, 0.3692, 0.6351], ["B", 0.2245, 0.5817, 0.7676], ["B", 0.2152, 0.5907, 0.6913], ["B", 0.9672, 0.8862, 0.8448], ["O", 0.9728, 0.6338, 0.8778], ["B", 0.8685, 0.6541, 0.9363], ["O", 0.8306, 0.0252, 0.672], ["O", 0.9806, 0.4686, 0.8505], ["O", 0.0123, 0.1753, 0.8089], ["B", 0.8603, 0.0933, 0.8828], ["O", 0.3813, 0.0341, 0.6678], ["O", 0.3378, 0.1462, 0.9619], ["B", 0.2831, 0.4733, 0.8547], ["O", 0.2444, 0.5064, 0.8295], ["B", 0.1368, 0.5381, 0.9474], ["O", 0.663, 0.8867, 0.9624], ["O", 0.7814, 0.2535, 0.8082], ["O", 0.3954, 0.4428, 0.7272], ["O", 0.3025, 0.9165, 0.9179], ["B", 0.1612, 0.977, 0.7761], ["O", 0.5734, 0.3825, 0.7273], ["O", 0.3604, 0.1895, 0.6361], ["O", 0.1401, 0.7088, 0.8387], ["O", 0.3013, 0.0645, 0.8622], ["Y", 0.3461, 0.7396, 0.8308], ["O", 0.3303, 0.6054, 0.7489], ["O", 0.1698, 0.8729, 0.7905], ["O", 0.998, 0.1636, 0.9764], ["B", 0.5968, 0.9431, 0.9493], ["B", 0.7856, 0.7853, 0.806], ["O", 0.1127, 0.4608, 0.7724], ["O", 0.8499, 0.8922, 0.7866], ["B", 0.6314, 0.8877, 0.8997], ["O", 0.3785, 0.6009, 0.8697], ["O", 0.3002, 0.5442, 0.7004], ["B", 0.3166, 0.5033, 0.6356], ["Y", 0.9333, 0.4113, 0.8966], ["B", 0.1391, 0.7402, 0.7841], ["O", 0.3451, 0.2127, 0.9153], ["O", 0.2253, 0.8576, 0.6342], ["O", 0.6077, 0.965, 0.9197], ["O", 0.8516, 0.7871, 0.8307], ["B", 0.8884, 0.6192, 0.7665], ["B", 0.4076, 0.4807, 0.9426], ["O", 0.0505, 0.0197, 0.836], ["O", 0.8252, 0.3027, 0.67], ["O", 0.7351, 0.2817, 0.9215], ["O", 0.2957, 0.6174, 0.6333], ["Y", 0.1805, 0.1458, 0.8803], ["B", 0.9689, 0.7477, 0.8881], ["B", 0.8169, 0.3578, 0.6449], ["B", 0.9946, 0.7137, 0.7201], ["B", 0.2311, 0.8661, 0.9399], ["B", 0.3409, 0.5275, 0.7271], ["O", 0.158, 0.8182, 0.962], ["O", 0.6026, 0.1905, 0.7122], ["B", 0.8949, 0.1284, 0.7266], ["O", 0.7153, 0.8728, 0.6336], ["O", 0.9459, 0.459, 0.6324], ["O", 0.8914, 0.0287, 0.7452], ["O", 0.5576, 0.7473, 0.9006], ["O", 0.5426, 0.871, 0.6927], ["B", 0.502, 0.4355, 0.7405], ["O", 0.4783, 0.2698, 0.6816], ["O", 0.2673, 0.611, 0.9602], ["O", 0.0128, 0.4808, 0.9628], ["O", 0.0889, 0.5044, 0.6806], ["O", 0.6909, 0.3127, 0.6326], ["B", 0.8045, 0.9529, 0.7666], ["B", 0.6962, 0.1917, 0.7859], ["B", 0.2983, 0.0279, 0.7317], ["O", 0.9694, 0.0954, 0.8942], ["O", 0.7674, 0.1294, 0.721], ["O", 0.5789, 0.06, 0.793], ["B", 0.6926, 0.1883, 0.7319], ["O", 0.1404, 0.0747, 0.7888], ["B", 0.5049, 0.2537, 0.7116], ["O", 0.5316, 0.4916, 0.7675], ["O", 0.8894, 0.6691, 0.7395], ["O", 0.7147, 0.2406, 0.7589], ["O", 0.9668, 0.0091, 0.6349], ["B", 0.4069, 0.1728, 0.6617], ["O", 0.5776, 0.8732, 0.8163], ["O", 0.4247, 0.9414, 0.8504], ["O", 0.7258, 0.9607, 0.8783], ["O", 0.2591, 0.7355, 0.6904], ["O", 0.5094, 0.5581, 0.961], ["O", 0.6622, 0.7281, 0.6939], ["Y", 0.6417, 0.0829, 0.6738], ["Y", 0.6551, 0.0852, 0.8449], ["B", 0.3589, 0.9518, 0.6441], ["O", 0.8896, 0.6913, 0.6356], ["B", 0.6514, 0.5676, 0.7817], ["O", 0.6485, 0.3453, 0.9604], ["B", 0.4096, 0.046, 0.8635], ["O", 0.6609, 0.67, 0.7995], ["O", 0.1176, 0.7212, 0.7286], ["B", 0.6059, 0.9481, 0.7924], ["Y", 0.0227, 0.3698, 0.8123], ["O", 0.9992, 0.8606, 0.8714], ["O", 0.4819, 0.9748, 0.6323], ["Y", 0.5, 0.1297, 0.9237], ["O", 0.8429, 0.6899, 0.9612], ["B", 0.4435, 0.6187, 0.8961], ["B", 0.0356, 0.6093, 0.8532], ["Y", 0.0593, 0.6623, 0.657], ["B", 0.5996, 0.7974, 0.6933], ["O", 0.0043, 0.636, 0.7802], ["B", 0.8333, 0.0129, 0.6415], ["O", 0.8343, 0.1365, 0.6306], ["O", 0.3333, 0.9313, 0.7209], ["Y", 0.8485, 0.8168, 0.6665], ["O", 0.851, 0.203, 0.8715], ["O", 0.5381, 0.1401, 0.8769], ["O", 0.5212, 0.0001, 0.9611], ["O", 0.3065, 0.3428, 0.9521], ["B", 0.0644, 0.0908, 0.81], ["O", 0.9388, 0.7557, 0.9157], ["B", 0.325, 0.2335, 0.9429], ["Y", 0.0112, 0.273, 0.6694], ["O", 0.6762, 0.943, 0.7689]]}, "definitions": "The barrier for holes is the channel's valence edge less the insulator's, and that for electrons is the insulator's conduction edge less the channel's. By our own rule, the glass's valence edge passes over one filled level for every 20 anions, which in oxides usually puts it 0.2 to 0.7 eV under the highest, and with nitrogen can put it further. Its conduction edge passes over up to as many empty levels that are spread over fewer than ten atoms.", "run_times": ["r²SCAN and HSE06 on the channel's crystal (4 atoms): 11 s on 16 vCPUs (Intel Xeon).", "melt, quench and vibrations of the glass with PET-MAD, 6 runs (125 atoms): 1,165 to 4,901 s each on 4 vCPUs (AMD EPYC, Intel Xeon).", "r²SCAN relaxation of the glass in the DFT code, 6 runs (125 atoms): 415 to 744 s each on 16 vCPUs (AMD EPYC, Intel Xeon).", "levels of the glass in the DFT code, once with HSE06 and twice with dielectric-dependent PBE0, 6 runs (125 atoms): 225 to 675 s each on 16 vCPUs (AMD EPYC, Intel Xeon).", "melt and quench of the insulator on the channel with PET-MAD, 10 runs (302 atoms): 1,506 to 2,390 s each on 16 vCPUs (AMD EPYC).", "r²SCAN relaxation of the stack in the DFT code, 10 runs (392 atoms): 441 to 1,393 s each on 16 vCPUs (AMD EPYC, Intel Xeon)."]}